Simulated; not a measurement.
{"property": "capture of carriers at a defect's level", "host": "4H-SiC", "formula": "SiC", "space_group": "P6_3mc", "defect": "Mg on a site of Si next to N on a site of C", "symbol": "Mg_Si–N_C", "level": "(0/-1)", "lies_on": "the hexagonal site of C and the quasi-cubic site of Si", "series": ["Capture at the levels of Mg_Si–N_C in 4H-SiC", "Capture at the (0/-1) level of Mg_Si in 4H-SiC, alone and with a neighbouring defect", "Capture at the (0/-1) level of N_C in 4H-SiC, alone and with a neighbouring defect"], "method": "Every value is calculated by DFT, and not measured, in our plane-wave PAW DFT code. Each is under its method's name: the screened hybrid HSE06; DD-r²SCAN, which is r²SCAN with a share of 1/ε∞ = 0.151 of unscreened exact exchange; the middle-range hybrid HISS; or plain r²SCAN, whose gap is too narrow. The cell has 160 sites, on r²SCAN's lattice, with a shifted 2×2×2 k-mesh and smooth cutoffs centred on 480 eV (HSE06 and HISS) and 510 eV (DD-r²SCAN and r²SCAN). Each charge's start came from a search of many sites, shapes and spins in r²SCAN and HSE06, on an earlier build. HSE06 relaxed those starts. To find two states that a downhill path joins, one charge's structure is then given the other charge and relaxed. Each method relaxed both states at those spins, and followed each along the line through the minima, with closed shells kept unpolarised. Lower electronic states were searched for at both minima's structures, and not at the other points. The points take a looser SCF tolerance than the default, which moved a test's energy by under 0.2 meV. Where the carrier leaves its orbital on the defect, the difference of the two curves is extended as a straight line. Levels have Kumagai and Oba's correction (Phys. Rev. B 89, 195205), and count from that method's own band edges. The ions beyond the cell are added, as a second vibration that a point charge displaces, to the relaxation energies, Huang–Rhys factors, light, barriers and cross-sections. Cross-sections follow Alkauskas, Yan and Van de Walle (Phys. Rev. B 90, 075202), on each method's anharmonic curves. All take HSE06's electron–phonon coupling with the bands within 26 meV of the edge, uncorrected for the cell's charge, and a point charge's Sommerfeld factor at HSE06's harmonic mean mass. That analysis is by our own code. There is no spin–orbit coupling, dispersion term, vibrational entropy or narrowing of the gap by vibrations.", "lab_check": {"result": "This kind missed most of the marks that were set before it was compared with measurements. Only its levels passed. The figures are HSE06's, mostly for Si, Ge and GaN, and no gate oxide or silicon nitride was checked.", "levels": "Passed in HSE06 and DD-r²SCAN, and missed in the other two. 55 of 57 were found, and missed by 0.13 eV on average (10% of the gap), and by up to 0.67. DD-r²SCAN's missed by 0.13, HISS's by 0.18 and r²SCAN's by 0.28. Differences within a host missed by 0.14 eV, which is 90% of their mean size, though those over 0.2 eV had the right sign in 93% of pairs. The only three in oxides (Ga₂O₃ and ZnO) were all about 0.4 eV too shallow (34 to 71% of their depth). HSE06's gaps of GaN and AlN are 8% too narrow, and the other hybrids' 5 to 16% too wide. Oxides' gaps may be further off.", "relaxation_energies": "Missed. 20 were too large by 0.17 eV on average (53% of the measured mean), as an offset and not a factor, and the other hybrids' were larger still. In GaN about 0.07 eV of that comes from how the measured ones are defined. Changes within a host were good to 28%, and those over 0.1 eV had the right sign in 96% of pairs. Ten phonon energies were 37% too low, largely as they leave out the ions beyond the cell.", "light": "Missed. All 16 energies were too low, by 0.45 eV on average (17%; DD-r²SCAN's missed by 12% and HISS's by 11%) and by up to 1.3 in ZnO, though changes over 0.2 eV within a host all had the right sign. Ten widths in GaN were within 11% on average, but their order was unreliable.", "cross_sections": "Missed badly. 30 of 44 got a value. The 16 that release under three times their relaxation energy were off by a median factor of 10, and by up to 10⁵. The other 14 were off by a median factor of about 6,000, and by up to 10¹⁰ or more, nearly all too low, as were all 7 at attractive centres.", "barriers": "Missed. The cross-sections' own had a value for only 11, which missed by 0.02 eV on average, or as much as their size. Of the 16 classical barriers on the curves, 8 were under 0.1 eV, and the rest were 0.12 to 2.3 eV. So a high barrier or a small cross-section here doesn't show that the real capture is slow."}, "known_error": "A random sample, of 69 levels of 25 defects, was repeated in HSE06 in a cell about twice as large, at one k-point. In gaps over 2 eV the levels moved by 0.3% of the gap on average, the relaxation energies by 1.5% of their mean and the barriers by 5% of theirs. In narrower gaps those were 1.3%, 7% and 27%, the last mostly in a few cases. Cross-sections typically moved under twofold, but at worst by over 10⁵ (in Ge). By the later, fuller set of those repeats, about one in nine distances between the minima, and one in seven Huang–Rhys factors, moved by 10% or more. Searching 26 crossings in all coordinates changed their barriers by about 20% of their mean, and lowered 5 by over 0.1 eV. In a small cell, VASP's HSE06 repeated 172 sums of the two relaxation energies to 0.3% of their mean in the wider gaps, and to 0.5% in the narrower. In one more it ended in another electronic state, and was 55% higher. A barrier that rests on an extended curve is rough. Searching 61 defects again, with three times the random moves, found a lower state at 7 of their 183 stable charges (4%).", "definitions": "Q is the mass-weighted distance along the straight line from the higher charge's minimum (x = 0) to the lower's (x = 1). A charge's relaxation energy is its energy at the other's structure above its own minimum. Its phonon energy is from the cell's curvature along Q about that minimum, and its Huang–Rhys factor counts the phonons in its relaxation. A barrier on the curves is the least classical energy at which the two states meet, with the carrier at its band's edge. Tunnelling or a crossing off the line can make a real activation energy far lower, and a repulsive centre's field adds to it. Marcus's is (released − λ)²/4λ, for the mean relaxation energy λ, where the two are within twofold. A capture is inverted if it releases more than the final charge's relaxation energy. Light's energies are vertical ones, between the level and that band's edge. They're given where they lie in the gap and both charges keep the carrier on the defect, and don't show that it glows. A width is at half height, for a Gaussian. It takes one vibration along the line for all those in the cell, and so is narrower than they would give wherever soft and stiff ones both take part. A cross-section is for direct capture by many phonons alone, into one final structure, and is the coefficient over √(3kT/m), with the density-of-states mass. It leaves out capture through excited or hydrogen-like states, other vibrations, Auger capture and light, so a real one can be far larger. The carrier is taken to be in its band, though many oxides trap holes by themselves. A host's atom between the sites, with an empty site beside it, has sometimes just swung aside by about 1 Å, with its bonds whole. A small v is a vacancy.", "notes_with_values_in_HSE06_unless_they_name_another_method": ["Some of these results are doubtful; see the notes after them."], "band_gap_eV": {"HSE06": 3.14, "DD-r²SCAN": 3.5, "HISS": 3.68, "r²SCAN": 2.61}, "level_above_valence_band_eV": {"HSE06": 0.69, "DD-r²SCAN": 0.85, "HISS": 0.95, "r²SCAN": 0.43}, "distance_between_the_minima_u½Å": {"HSE06": 0.77, "DD-r²SCAN": 0.79, "HISS": 0.86, "r²SCAN": 0.64}, "longest_move_of_an_atom_Å": {"HSE06": 0.07, "DD-r²SCAN": 0.07, "HISS": 0.08, "r²SCAN": 0.05}, "part_of_each_relaxation_energy_from_ions_beyond_the_cell_eV": 0.09, "states": [{"charge": 0, "net_spin_μB": 1, "structure_in_HSE06": "One Mg lies on a 4-fold site of Si, with 3 C at 2.06 to 2.18 Å and 1 N at 2.07 Å. One N lies on a 4-fold site of C, with 3 Si at 1.82 to 1.83 Å and 1 Mg at 2.07 Å. Those two atoms are 2.07 Å apart.", "relaxation_energy_eV": {"HSE06": 0.32, "DD-r²SCAN": 0.34, "HISS": 0.45, "r²SCAN": 0.2}, "phonon_energy_meV": {"HSE06": 59, "DD-r²SCAN": 61, "HISS": 64, "r²SCAN": 55}, "Huang_Rhys_factor": {"HSE06": 4.6, "DD-r²SCAN": 4.9, "HISS": 6.3, "r²SCAN": 2.8}}, {"charge": -1, "net_spin_μB": 0, "structure_in_HSE06": "One Mg lies on a 4-fold site of Si, with 3 C at 2.07 to 2.09 Å and 1 N at 2.10 Å. One N lies on a 4-fold site of C, with 3 Si at 1.82 Å and 1 Mg at 2.10 Å. Those two atoms are 2.10 Å apart.", "relaxation_energy_eV": {"HSE06": 0.4, "DD-r²SCAN": 0.43, "HISS": 0.51, "r²SCAN": 0.3}, "phonon_energy_meV": {"HSE06": 68, "DD-r²SCAN": 69, "HISS": 71, "r²SCAN": 66}, "Huang_Rhys_factor": {"HSE06": 5.3, "DD-r²SCAN": 5.7, "HISS": 6.8, "r²SCAN": 3.9}}], "electron_capture": {"reaction": "Mg_Si–N_C(0) + e⁻ → Mg_Si–N_C(-1)", "centre": "neutral", "energy_released_eV": {"HSE06": 2.45, "DD-r²SCAN": 2.65, "HISS": 2.73, "r²SCAN": 2.18}, "barrier_on_the_curves_eV": {"DD-r²SCAN": "over 2.5"}, "Marcus's_barrier_eV": {"HSE06": "over 2.5", "DD-r²SCAN": "over 2.5", "HISS": "over 2.5", "r²SCAN": "over 2.5"}, "emitted_light_eV": {"HSE06": 2.05, "DD-r²SCAN": 2.22, "HISS": 2.22, "r²SCAN": 1.88}, "its_width_at_0_K_eV": {"HSE06": 0.43, "DD-r²SCAN": 0.44, "HISS": 0.48, "r²SCAN": 0.39}, "absorbed_light_that_frees_the_carrier_eV": {"HSE06": 2.76, "DD-r²SCAN": 2.99, "HISS": 3.18, "r²SCAN": 2.38}, "doubts_on_the_cross_section": "In HSE06 the capture releases over three times its relaxation energy, where one vibration gives far too little, and other routes usually take over.", "direct_multiphonon_cross_section_at_300_K_cm²": {"HSE06": "under 1e-24", "DD-r²SCAN": "under 1e-24", "HISS": "under 1e-24", "r²SCAN": "under 1e-24"}, "in_HSE06": {"coupling_eV_per_u½Å": 0.021, "coupling_taken_at": "Mg_Si–N_C(0)", "Sommerfeld_factor_at_300_K": 1.0}}, "hole_capture": {"reaction": "Mg_Si–N_C(-1) + h⁺ → Mg_Si–N_C(0)", "centre": "attractive", "energy_released_eV": {"HSE06": 0.69, "DD-r²SCAN": 0.85, "HISS": 0.95, "r²SCAN": 0.43}, "barrier_rests_on_an_extended_curve_in": "HSE06, DD-r²SCAN, HISS and r²SCAN", "barrier_on_the_curves_eV": {"HSE06": "0.1 to 0.2, by where the extension begins"}, "Marcus's_barrier_eV": {"HSE06": 0.08, "DD-r²SCAN": 0.14, "HISS": 0.11, "r²SCAN": 0.03}, "emitted_light_eV": {"HSE06": 0.38, "DD-r²SCAN": 0.51, "HISS": 0.5, "r²SCAN": 0.23}, "absorbed_light_that_frees_the_carrier_eV": {"HSE06": 1.1, "DD-r²SCAN": 1.28, "HISS": 1.46, "r²SCAN": 0.73}, "doubts_on_the_cross_section": "An attractive centre often captures much faster through its hydrogen-like states. A value over 2.6e-14 cm² passes what s-wave scattering allows at 300 K, so it only shows that the capture is very fast.", "direct_multiphonon_cross_section_at_300_K_cm²": {"DD-r²SCAN": 3.2e-14, "HISS": 4.3e-14, "r²SCAN": 1.2e-13}, "its_range_among_the_hybrids_in_decades": 0.1, "in_HSE06": {"coupling_eV_per_u½Å": 0.11, "coupling_taken_at": "Mg_Si–N_C(0)", "Sommerfeld_factor_at_300_K": 13.0}}, "agreement_between_methods": {"the_level_lies": {"in the gap's lower half": "HSE06, DD-r²SCAN, HISS and r²SCAN"}, "the_lower_barrier_on_the_curves_is": {"the hole's": "DD-r²SCAN, HISS and r²SCAN"}, "the_electron's_capture_is": {"inverted": "HSE06, DD-r²SCAN, HISS and r²SCAN"}, "the_hole's_capture_is": {"inverted": "HSE06, DD-r²SCAN, HISS and r²SCAN"}, "range_of_λ_among_the_hybrids_as_percent_of_its_mean": 30}, "atoms_in_HSE06": {"orbital_that_takes_the_carrier": "By Löwdin's projections at x = 0.5 and one k-point, which can make like atoms differ, it has 48% on C3 (mostly p), 8% on C1 (mostly p), 5% on C5 (mostly p) and 5% on C2 (mostly p), and 6% on the half of the atoms that is furthest from the defect.", "bonds_and_near_distances_that_change_most_Å_from_0_to_-1": ["C3–Mg1 2.180 → 2.073", "Si4–C3 1.866 → 1.816", "Si5–C3 1.854 → 1.807", "C3–Si6 1.854 → 1.817", "Mg1–N1 2.066 → 2.098", "Si5–C4 1.875 → 1.900"], "columns": "atom | place at x = 0, in Å from the defect's middle | move to x = 1, in Å | moments at x = 0 and 1, in μB | Bader charges likewise", "nearest_atoms": ["N1 | -0.85 0.47 -0.34 | 0.01 0.00 0.00 | 0.00 0.00 | -2.40 -2.41", "Mg1 | 0.85 -0.47 0.34 | 0.02 -0.04 0.00 | 0.06 0.00 | 1.64 1.65", "Si1 | -2.23 -0.49 0.36 | 0.01 -0.01 -0.01 | 0.00 0.00 | 2.92 2.92", "Si2 | -0.70 0.39 -2.15 | 0.01 -0.01 0.00 | 0.00 0.00 | 2.91 2.91", "Si3 | -0.69 2.16 0.35 | 0.01 -0.01 0.00 | 0.00 0.00 | 2.92 2.92", "C1 | 2.58 0.45 -0.32 | 0.00 0.02 0.00 | 0.04 0.00 | -2.86 -2.90", "C2 | 0.87 -0.54 2.41 | 0.00 0.02 0.01 | 0.04 0.00 | -2.85 -2.89", "C3 | 0.88 -2.55 -0.33 | -0.01 0.07 0.01 | 0.44 0.00 | -2.45 -2.90", "Si4 | 0.88 -2.32 -2.18 | -0.01 -0.01 0.06 | 0.04 0.00 | 2.86 2.87", "Si5 | -0.69 -3.21 0.40 | 0.05 0.00 -0.04 | 0.04 0.00 | 2.87 2.88", "Si6 | 2.46 -3.20 0.39 | -0.06 0.01 -0.03 | 0.03 0.00 | 2.87 2.88", "C4 | -0.67 -3.19 2.27 | 0.00 0.00 -0.01 | 0.00 0.00 | -2.87 -2.86", "C5 | -0.67 -4.98 -0.25 | -0.01 -0.02 0.01 | 0.05 0.00 | -2.82 -2.87"]}, "curves_in_HSE06": {"columns": "x | Q in u½Å | the cell's energy in eV above its own minimum, of Mg_Si–N_C(0) | of Mg_Si–N_C(-1). Brackets mark a point that the curve leaves out, as one charge's electrons are changing their state there or before it, and a dash one that wasn't obtained.", "points": ["-3.20 | -2.46 | 2.588 | 4.838", "-1.53 | -1.18 | 0.601 | 1.889", "-0.76 | -0.58 | 0.145 | 0.937", "0.00 | 0.00 | 0.000 | 0.313", "0.25 | 0.19 | 0.015 | 0.178", "0.50 | 0.38 | 0.061 | 0.080", "0.75 | 0.58 | 0.134 | 0.020", "1.00 | 0.77 | (0.227) | 0.000", "1.66 | 1.28 | (0.426) | 0.145", "2.34 | 1.80 | – | 0.609", "3.01 | 2.31 | – | 1.410", "3.70 | 2.85 | – | 2.611"]}, "host_crystal": {"primitive_cell_Å": ["3.0779 0.0000 0.0000", "-1.5390 2.6655 0.0000", "0.0000 0.0000 10.0772"], "supercell_matrix": [[0, 4, 0], [2, -1, -1], [-5, -2, 0]], "nearest_image_Å": 12.3, "means_over_directions_in_r²SCAN": {"optical_permittivity": 6.64, "static_permittivity": 10.0, "mean_longitudinal_optical_phonon_meV": 121}, "masses_of_one_band_and_valley_in_HSE06": {"electron": {"density_of_states": 0.35, "harmonic_mean": 0.34}, "hole": {"density_of_states": 1.6, "harmonic_mean": 0.68}}}, "notes_on_the_results": {"notes_with_values_in_HSE06_unless_they_name_another_method": ["In HSE06 the range of the hole's barrier includes an extension from a point at which two orbitals seem to mix, which tends to be too high.", "In HSE06 and DD-r²SCAN the carrier changes its orbital on the defect between the minima. The curves keep to one orbital, so barriers beyond that change are less sure."]}, "run_times": ["HSE06 relaxation and search for lower electronic states in our DFT code, 3 runs (160 atoms): 25 to 32 s each on one H100.", "HSE06 in our DFT code: both charges' relaxations, the points of both curves, and the searches for lower electronic states (160 atoms): 198 s on one H100.", "HSE06 relaxation of the perfect supercell, and band edges in the primitive cell, in our DFT code (160 atoms): 14 s on one H200.", "HSE06 electron–phonon couplings with the band edges in our DFT code (160 atoms): 145 s on one H100.", "DD-r²SCAN in our DFT code: both charges' relaxations, the points of both curves, and the searches for lower electronic states (160 atoms): 279 s on one H100.", "DD-r²SCAN relaxation of the perfect supercell, and band edges in the primitive cell, in our DFT code (160 atoms): 15 s on one H200.", "HISS in our DFT code: both charges' relaxations, the points of both curves, and the searches for lower electronic states (160 atoms): 296 s on one H100.", "HISS relaxation of the perfect supercell, and band edges in the primitive cell, in our DFT code (160 atoms): 38 s on one H200.", "r²SCAN in our DFT code: both charges' relaxations, the points of both curves, and the searches for lower electronic states (160 atoms): 1,170 s on 32 vCPUs (Intel Xeon 6975P-C).", "r²SCAN relaxation of the perfect supercell, and band edges in the primitive cell, in our DFT code (160 atoms): 17 s on 32 vCPUs (AMD EPYC)."]}